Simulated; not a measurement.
{"formula": "La4SnGeTe2", "space_group": "P2/m", "property": "relaxed structure and formation energy", "method": {"name": "r²SCAN+rVV10", "program": "dft"}, "notes": ["A learned potential took the relaxation's first steps, and DFT finished it. No distortion of lower symmetry was looked for, except any that an order of spins or orbitals brings, so the crystal may be unstable against one.", "The values with spin–orbit coupling rest on a further run, with no atom moved. All the others leave it out.", "The hull is built from a list of measured and predicted phases of these elements, in the same method. Most of those were relaxed by a learned potential and then loosely by DFT, which in a few left the potential's cell as it was.", "The states at the Fermi level are averaged over about 0.1 eV.", "A label such as La1 counts that element's sites, in the structure's order.", "Our list of phases has no other structure of this formula, so none was compared."], "values": {"formation_energy_eV_per_atom": -1.448, "energy_above_hull_meV_per_atom": 32, "cohesive_energy_eV_per_atom": 5.13, "band_gap_eV": 0.0, "states_at_fermi_level_per_eV_per_atom": 0.12, "unenhanced_sommerfeld_coefficient_mJ_per_K2_per_mol_of_atoms": 0.29, "density_g_per_cm3": 6.16, "volume_Å3_per_atom": 33.79, "magnetic_order": "none", "formation_energy_with_spin_orbit_eV_per_atom": -1.449, "band_gap_with_spin_orbit_eV": 0.0, "states_at_fermi_level_with_spin_orbit_per_eV_per_atom": 0.12, "dimensions_of_bonding": 3, "is_polar": false, "nearest_neighbours_Å": {"La–Ge": 3.11, "La–Sn": 3.19, "La–Te": 3.28}, "neighbours": {"La1": "2 Ge at 3.11 Å, 1 Sn at 3.19 Å and 3 Te (1 at 3.29 and 2 at 3.35 Å)", "La2": "1 Ge at 3.12 Å, 2 Sn at 3.19 Å and 3 Te (2 at 3.28 and 1 at 3.35 Å)", "Sn": "6 La at 3.19 Å [octahedron, angles 86 to 94°]", "Ge": "6 La (4 at 3.11 and 2 at 3.12 Å) [octahedron, angles 86 to 94°]", "Te1": "6 La at 3.35 Å [TeLa₆ octahedron, angles 85 to 95°]", "Te2": "6 La (4 at 3.28 and 2 at 3.29 Å) [TeLa₆ octahedron, angles 86 to 94°]"}, "lowest_mixture_of_other_formulas": [{"formula": "La3GeTe2", "space_group": "Fddd", "share_of_atoms": 0.75, "formation_energy_eV_per_atom": -1.658, "structure_is_from": "Alexandria"}, {"formula": "LaSn", "space_group": "Cmcm", "share_of_atoms": 0.25, "formation_energy_eV_per_atom": -0.943, "structure_is_from": "the Materials Project"}], "energy_above_that_mixture_meV_per_atom": 32}, "structure": {"cell": {"a": 7.911, "b": 4.541, "c": 7.967, "beta": 109.19}, "sites": [["La", "2m", 0.2647, 0, 0.7719], ["La", "2n", 0.2529, 0.5, 0.2346], ["Sn", "1a", 0, 0, 0], ["Ge", "1e", 0.5, 0.5, 0], ["Te", "1f", 0, 0.5, 0.5], ["Te", "1g", 0.5, 0, 0.5]], "relaxed_in": "r²SCAN+rVV10", "before_relaxation": {"source": "a calculated one from the Alexandria database", "space_group": "P2/m", "cell": {"a": 7.934, "b": 4.559, "c": 7.969, "beta": 109.25}, "sites": [["La", "2m", 0.2646, 0, 0.7709], ["La", "2n", 0.2534, 0.5, 0.2359], ["Sn", "1a", 0, 0, 0], ["Ge", "1e", 0.5, 0.5, 0], ["Te", "1f", 0, 0.5, 0.5], ["Te", "1g", 0.5, 0, 0.5]]}}, "notes_on_the_results": {"notes": ["Through its 3 Te, each La shares edges with 3 La, and corners with 9 La (La–Te–La 85 to 180°). That count leaves out Sn and Ge.", "The formation energy is relative to double hcp La, grey Sn, diamond Ge and trigonal Te.", "No lower state came from starting with parallel spins.", "It has no gap, as the valence and conduction bands overlap, by at least 0.23 eV.", "With spin–orbit coupling it has no gap, as the valence and conduction bands overlap by at least 0.22 eV. Without it there is none, as they overlap by at least 0.23 eV. The two overlaps come from different k-points, so a change in them needn't all be the coupling's."], "on_the_method": {"known_error": "On compounds with a large volume per atom in our tests, it missed measured formation enthalpies by 0.06 eV per atom and volumes by 1.7% on average. Its competing phases and elements may have used any of our builds. Put on one zero, their energies agreed within 0.13 meV per atom in nine of ten, but about one magnetic run in fifty ended in another state."}}, "run_times": {"relaxation_and_ground_state": ["The learned potential PET-MAD, first guess at the structure, which DFT may not use (8 atoms): 11 s on 4 vCPUs (AMD EPYC).", "r²SCAN+rVV10 single point, 2 runs (8 atoms): 14 s (32 k-points, spin-polarised) and 18 s (120 k-points, light settings) on 4 vCPUs (AMD EPYC).", "r²SCAN+rVV10 single point, 3 runs (8 atoms): from 9 s (120 k-points, spin-polarised, light settings) to 14 s (336 k-points) on 16 vCPUs (AMD EPYC), summing to 33 s.", "r²SCAN+rVV10 relaxation (8 atoms, 128 k-points, 5 steps): 14 s on 16 vCPUs (AMD EPYC).", "r²SCAN+rVV10 single point with band energies, 3 runs (8 atoms, 168 k-points): from 9 s (bands at 18 k-points) to 19 s (bands at 261 k-points) on 16 vCPUs (AMD EPYC), summing to 39 s.", "r²SCAN+rVV10 single point with density of states (8 atoms, 80 k-points, 640-point k-mesh for the density of states): 14 s on 16 vCPUs (AMD EPYC).", "r²SCAN+rVV10+SOC single point with density of states (8 atoms, 80 k-points, 640-point k-mesh for the density of states): 66 s on 16 vCPUs (AMD EPYC).", "r²SCAN+rVV10+SOC single point with band energies (8 atoms, 80 k-points, bands at 14 k-points): 20 s on 16 vCPUs (AMD EPYC).", "Together these used 52 vCPU-minutes."]}}